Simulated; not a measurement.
{"formula": "AgMnSbCl6", "space_group": "P-31c", "property": "relaxed structure and formation energy", "method": {"name": "r²SCAN+U+rVV10 (U = 1.7 eV on Mn)", "program": "dft", "known_error": "On oxides and halides with a U in our tests, it missed measured formation enthalpies by 0.03 eV per atom and volumes by 2% on average. Its competing phases and elements may have used any of our builds. Put on one zero, their energies agreed within 0.13 meV per atom in nine of ten, but about one magnetic run in fifty ended in another state."}, "notes": ["A learned potential took the relaxation's first steps, and DFT finished it. No distortion of lower symmetry was looked for, except any that an order of spins or orbitals brings, so the crystal may be unstable against one.", "The values with spin–orbit coupling rest on a further run, with no atom moved and the spins started along c. All the others leave it out.", "The hull is built from a list of measured and predicted phases of these elements, in the same method. Most of those were relaxed by a learned potential and then loosely by DFT, which in a few left the potential's cell as it was.", "The energies of the metals with a U, and of O₂, F₂ and Cl₂, each have a shift that is fitted to measured formation enthalpies.", "The formation energy is relative to fcc Ag, Mn's fitted energy, rhombohedral Sb and Cl₂'s fitted energy.", "Our list of phases has no other structure of this formula, so none was compared.", "In our tests on five chlorides and bromides, the gap in r²SCAN with a U was up to 1.5 eV too narrow.", "r²SCAN+U+rVV10 can choose the wrong magnetic order, or give one to a crystal that really has none."], "structure": {"cell": {"a": 6.591, "c": 11.849}, "sites": [["Ag", "2b", 0, 0, 0], ["Mn", "2c", "1/3", "2/3", 0.25], ["Sb", "2d", "2/3", "1/3", 0.25], ["Cl", "12i", 0.0145, 0.3543, 0.1269]], "relaxed_in": "r²SCAN+U+rVV10 (U = 1.7 eV on Mn)", "before_relaxation": {"source": "a calculated one from the Alexandria database", "space_group": "P-31c", "cell": {"a": 6.664, "c": 12.197}, "sites": [["Ag", "2b", 0, 0, 0], ["Mn", "2c", "1/3", "2/3", 0.25], ["Sb", "2d", "2/3", "1/3", 0.25], ["Cl", "12i", 0.0156, 0.3575, 0.1304]]}}, "values": {"formation_energy_eV_per_atom": -1.097, "energy_above_hull_meV_per_atom": 36, "band_gap_eV": 2.97, "gap_is_direct": false, "least_direct_gap_eV": 3.24, "density_g_per_cm3": 3.7, "volume_Å3_per_atom": 24.77, "magnetic_order": "antiferromagnetic", "kind_of_order_is_decided_in_this_method": true, "net_moment_μB_per_formula_unit": 0.0, "formation_energy_with_spin_orbit_eV_per_atom": -1.091, "band_gap_with_spin_orbit_eV": 2.88, "dimensions_of_bonding": 3, "is_polar": false, "nearest_neighbours_Å": {"Mn–Cl": 2.54, "Sb–Cl": 2.66, "Ag–Cl": 2.74}, "neighbours": {"Ag": "6 Cl at 2.74 Å [AgCl₆ octahedron]", "Mn": "6 Cl at 2.54 Å [MnCl₆ octahedron]", "Sb": "6 Cl at 2.66 Å [SbCl₆ octahedron, angles 84 to 93°]", "Cl": "1 Mn at 2.54 Å, 1 Sb at 2.66 Å and 1 Ag at 2.74 Å"}, "shortest_distances_of_other_pairs_Å": {"Mn–Sb": 3.81}, "lowest_mixture_of_other_formulas": [{"formula": "SbCl3", "space_group": "Pnma", "share_of_atoms": 0.444, "formation_energy_eV_per_atom": -1.015, "structure_is_from": "the Materials Project"}, {"formula": "MnCl2", "space_group": "R-3m", "share_of_atoms": 0.333, "formation_energy_eV_per_atom": -1.635, "structure_is_from": "the Materials Project"}, {"formula": "AgCl", "space_group": "Fm-3m", "share_of_atoms": 0.222, "formation_energy_eV_per_atom": -0.617, "structure_is_from": "the Materials Project"}], "energy_above_that_mixture_meV_per_atom": 36}, "notes_on_the_results": {"notes": ["Through its 6 Cl, Ag shares corners with 6 Mn and 6 Sb. Through its 6 Cl, Mn shares edges with 3 Sb, and corners with 6 Ag. Through its 6 Cl, Sb shares edges with 3 Mn, and corners with 6 Ag.", "Occupations of the d shells' natural orbitals, out of 1 for each spin, with U = 1.7 eV on Mn: Mn, majority 1.00 × 3, 0.99 × 2 and minority 0.09 × 2, 0.03 × 3.", "The band gap is indirect, from M to Γ. The least direct gap lies at a point near k = (0.39, 0.16, 0.27). Here k is in the reciprocal axes of the conventional cell."]}, "run_times": {"relaxation_and_ground_state": ["The learned potential PET-OMat, first guess at the structure, which DFT may not use (18 atoms): 8 s on 4 vCPUs (Intel Xeon).", "r²SCAN+U+rVV10 single point, 4 runs (18 atoms, spin-polarised): from 20 s (18 k-points, light settings) to 35 s (32 k-points) on 4 vCPUs (Intel Xeon), summing to 1.7 min.", "r²SCAN+U+rVV10 single point, 6 runs (spin-polarised): from 11 s (36 atoms, 9 k-points, light settings) to 30 s (18 atoms, 144 k-points) on 16 vCPUs, summing to 2.2 min.", "r²SCAN+U+rVV10 relaxation (18 atoms, 32 k-points, spin-polarised, 5 steps): 14 s on 16 vCPUs (Intel Xeon).", "r²SCAN+U+rVV10 single point with band energies, 4 runs (18 atoms, spin-polarised): from 25 s (18 k-points, bands at 10 k-points) to 79 s (144 k-points, bands at 42 k-points) on 16 vCPUs (Intel Xeon), summing to 3.1 min.", "r²SCAN+U+rVV10+SOC single point with band energies (18 atoms, 18 k-points, bands at 10 k-points): 25 s on 16 vCPUs (AMD EPYC).", "Together these used 1.7 vCPU-hours."]}}